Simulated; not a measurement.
{"formula": "Y2Ge2O7", "space_group": "C2/m", "property": "Bader charges", "method": {"name": "r²SCAN, with Bader's analysis of the density", "program": "our DFT code", "known_error": "In our tests on over 100 crystals, our DFT code's and VASP's mean charges of an element differed by 0.01 e in the median, and by about 0.3 e at most, in perchlorates, where our DFT code's match a calculation with all the electrons."}, "notes": ["A Bader charge is not an oxidation state: in a salt it's usually smaller, and in an alloy it also counts how the atoms share the space.", "Our own script averages the atoms' charges, and gives any maximum of the density on a bond between two like atoms of a non-metal or metalloid to those atoms.", "The remaining notes are on the crystal's structure and ground state.", "The gap in r²SCAN is typically 20 to 30% too narrow, by our tests."], "values": {"mean_charges_e": {"Y": 2.3, "Ge": 2.52, "O": -1.38}, "mean_basin_volumes_Å3": {"Y": 13.2, "Ge": 7.5, "O": 16.2}}, "structure": {"cell": {"a": 7.004, "b": 9.136, "c": 4.956, "beta": 102.1}, "sites": [["Y", "4g", 0, 0.3058, 0], ["Ge", "4i", 0.2286, 0, 0.4104], ["O", "2c", 0, 0, 0.5], ["O", "4i", 0.3972, 0, 0.7241], ["O", "8j", 0.2399, 0.1578, 0.2139]], "relaxed_in": "r²SCAN", "starting_structure": "a calculated one from the Alexandria database"}, "ground_state": {"method": "r²SCAN", "program": "our DFT code", "energy_above_hull_meV_per_atom": 23, "magnetic_order": "none"}, "notes_on_the_results": {"notes": ["The remaining notes are on the crystal's structure and ground state.", "The crystal lies 23 meV per atom above another structure of this formula, one from the Materials Project in space group Fd-3m.", "Another structure of this formula, a measured one (COD 2016209) in space group P4_32_12, lies 14 meV per atom below the crystal."]}, "run_times": {"this_property": ["Our DFT code, r²SCAN single point with Bader charges (11 atoms, 288 k-points): 12 s on 4 vCPUs (AMD EPYC)."]}}